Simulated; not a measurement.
{"formula": "KTl2SbCl6", "space_group": "R3", "property": "Mössbauer parameters", "of": {"nucleus": "121Sb"}, "method": {"name": "r²SCAN+rVV10", "program": "dft", "known_error": "In our tests its isomer shifts missed 16 measured ones by 0.5 mm/s on average, and its quadrupole couplings missed 83 measured ones of various elements, three of them Sb's, by 10% in the median."}, "notes": ["The parameters are for atoms at rest. Velocities are for the γ ray of 37.13 keV. The coupling is eQVzz, for the ground level's tabulated quadrupole moment Q of −543 mb (Stone, IAEA, INDC(NDS)-0833, 2021).", "The isomer shift is against InSb, from the density at the nucleus by a straight line that is fitted to the measured shifts of 16 sites. In our tests that line put InSb itself at +0.47 mm/s, and not at zero. How well it ranks similar crystals hasn't been tested.", "Spin–orbit coupling is left out, which can move the gradients at and beside Tl and Sb. In our tests it moved some heavy elements' by next to nothing, and Bi's in Bi₂Se₃ by over half.", "The remaining notes are on the crystal's structure and ground state.", "Without spin–orbit coupling, the gap in r²SCAN+rVV10 of a halide of Tl or Pb is typically about 10% too narrow.", "With spin–orbit coupling a gap in r²SCAN+rVV10 is usually too narrow, so it needn't be nearer the real one than the gap without."], "caution": "The crystal's structure or ground state is in some doubt; see the notes after the results.", "values": {"sites": {"Sb": {"isomer_shift_mm_per_s": -10.33, "quadrupole_coupling_mm_per_s": 1.03, "Vzz_1e21_V_per_m2": -2.34, "asymmetry": 0, "Vzz_axis": "along c"}}}, "structure": {"cell": {"a": 7.883, "c": 17.391}, "sites": [["K", "3a", 0, 0, 0], ["Tl", "3a", 0, 0, 0.2358], ["Tl", "3a", 0, 0, 0.7524], ["Sb", "3a", 0, 0, 0.5142], ["Cl", "9b", 0.033, 0.761, 0.6066], ["Cl", "9b", 0.0643, 0.3308, 0.1079]], "relaxed_in": "r²SCAN+rVV10", "starting_structure": "a calculated one from the Alexandria database"}, "ground_state": {"method": "r²SCAN+rVV10", "program": "dft", "energy_above_hull_meV_per_atom": 47, "magnetic_order": "none"}, "notes_on_the_results": {"notes": ["By Löwdin's projections, Sb's valence shell holds 1.95 s and 1.91 p electrons, of which the p orbital along the axis of Vzz holds 0.64 electrons, and the two across it 0.63 each on average. These counts move charge from anions to cations, so they compare only between sites with like neighbours, and to about 0.03 electron. In our tests an imbalance of under 0.2 electron followed the gradient poorly. In a few test crystals an s electron was worth about −19 mm/s of shift, and a p electron +1.", "The remaining notes are on the crystal's structure and ground state.", "The crystal's relaxation moved far from the starting structure."]}, "run_times": {"this_property": ["r²SCAN+rVV10 single point with electric field gradients (10 atoms, 5×5×5 k-mesh): 18 s on 4 vCPUs (AMD EPYC).", "r²SCAN+rVV10 single point (10 atoms, 5×5×5 k-mesh): 22 s on 4 vCPUs (AMD EPYC).", "Together these used 2.7 vCPU-minutes."]}}